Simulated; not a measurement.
{"formula": "NaSn2VBr8", "space_group": "P2/m", "property": "Mössbauer parameters", "of": {"nucleus": "119Sn"}, "method": {"name": "r²SCAN+rVV10", "program": "dft", "known_error": "In our tests its isomer shifts missed 27 measured ones by 0.12 mm/s on average, and its splittings were typically a quarter off, and too large for tin(II)."}, "notes": ["The parameters are for atoms at rest. Velocities are for the γ ray of 23.87 keV. They are calculated without the U, on the structure and in the magnetic order that r²SCAN+U+rVV10 gave. The splitting has the sign of eQVzz, for the excited level's tabulated quadrupole moment Q of −132 mb (Stone, IAEA, INDC(NDS)-0833, 2021).", "The hyperfine field rests on the calculated magnetic order, leaves out its orbital and dipolar parts, and isn't given as a value. At Sb in Pd₂MnSb it was 15% too large (Phys. Rev. C 13, OSTI 7362589).", "The isomer shift is against CaSnO₃ or SnO₂, from the density at the nucleus by a straight line that is fitted to the measured shifts of 27 sites. How well it ranks similar crystals hasn't been tested.", "Spin–orbit coupling is left out, which can move the gradients at and beside Sn. In our tests it moved some heavy elements' by next to nothing, and Bi's in Bi₂Se₃ by over half.", "The gradients are those of the magnetic state, whose order, uneven filling of the orbitals or slight distortion can give a site a gradient or an asymmetry that the structure's symmetry forbids.", "The remaining notes are on the crystal's structure and ground state.", "In our tests on five chlorides and bromides, the gap in r²SCAN with a U was up to 1.5 eV too narrow.", "r²SCAN+U+rVV10 can choose the wrong magnetic order, or give one to a crystal that really has none."], "caution": "The crystal's structure or ground state is in some doubt; see the notes after the results.", "values": {"sites": {"Sn": {"isomer_shift_mm_per_s": 4.05, "quadrupole_splitting_mm_per_s": 0.33, "Vzz_1e21_V_per_m2": -3.91, "asymmetry": 0.27, "Vzz_axis": "along b", "contact_hyperfine_field_T": null}}}, "structure": {"cell": {"a": 6.479, "b": 8.123, "c": 6.975, "beta": 92.6}, "sites": [["Na", "1a", 0, 0, 0], ["Sn", "2l", 0.5, 0.2609, 0.5], ["V", "1b", 0, 0.5, 0], ["Br", "2m", 0.266, 0, 0.6475], ["Br", "2n", 0.1938, 0.5, 0.695], ["Br", "4o", 0.2411, 0.2717, 0.1372]], "relaxed_in": "r²SCAN+U+rVV10 (U = 1 eV on V)", "starting_structure": "a calculated one from the Alexandria database"}, "ground_state": {"method": "r²SCAN+U+rVV10", "program": "dft", "energy_above_hull_meV_per_atom": 67, "magnetic_order": "antiferromagnetic"}, "notes_on_the_results": {"notes": ["At Sn the calculation gives a contact hyperfine field of zero.", "By Löwdin's projections, Sn's valence shell holds 1.93 s and 1.46 p electrons, of which the p orbital along the axis of Vzz holds 0.51 electrons, and the two across it 0.48 each on average. These counts move charge from anions to cations, so they compare only between sites with like neighbours, and to about 0.03 electron. In our tests an imbalance of under 0.2 electron followed the gradient poorly. In a few test crystals an s electron was worth about +3.6 mm/s of shift, and a p electron −0.4.", "The remaining notes are on the crystal's structure and ground state.", "The electrons with a U may settle in several states, and this is the lowest that a search found in this cell."]}, "run_times": {"this_property": ["r²SCAN+rVV10 single point, 3 runs (24 atoms, spin-polarised): from 54 s (16 k-points) to 4.8 min (54 k-points) on 16 vCPUs (Intel Xeon), summing to 7.5 min.", "r²SCAN+rVV10 single point with electric field gradients (24 atoms, 54 k-points, spin-polarised): 5.4 min on 16 vCPUs (Intel Xeon).", "Together these used 3.4 vCPU-hours."]}}